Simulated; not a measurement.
{"formula": "La2HfO5", "space_group": "C2/c", "property": "infrared spectrum", "method": {"name": "r²SCAN, from the harmonic vibrations at Γ and the Born charges", "program": "dft", "known_error": "In our tests of r²SCAN on 200 measured infrared and Raman lines of 41 crystals, half of the frequencies were within 1.6% and nine in ten within 7%, soft ones worst, but no intensity was compared with a measurement."}, "notes": ["By symmetry, the optical modes are 10Ag + 11Bg, seen in Raman spectra alone; and 12Au + 12Bu, seen in infrared spectra alone.", "Only a few kinds of bond are examined in naming a mode's motion, so it may also stretch others.", "The lines are at their harmonic, transverse frequencies. Stability away from Γ wasn't calculated. Intensities are areas, averaged over directions and for a mole of the formula as it's written. A relative one has the largest as 100, and is null where symmetry forbids the line. Brackets give the direction of the field that is absorbed. Only the main shares of the kinetic energy are given.", "The values leave out spin–orbit coupling.", "The remaining notes are on the crystal's structure and ground state.", "The gap in r²SCAN is typically 20 to 30% too narrow, by our tests."], "caution": "The crystal's structure or ground state is in some doubt; see the notes after the results.", "structure": {"cell": {"a": 11.718, "b": 5.624, "c": 7.889, "beta": 110.5}, "sites": [["La", "8f", 0.1712, 0.4739, 0.3325], ["Hf", "4a", 0, 0, 0], ["O", "4e", 0, 0.1319, 0.25], ["O", "8f", 0.1367, 0.2475, 0.0347], ["O", "8f", 0.1473, 0.2409, 0.6031]], "relaxed_in": "r²SCAN", "starting_structure": "a calculated one from the Alexandria database"}, "values": {"infrared_active_lines": 24, "strongest_line_cm-1": 251, "its_intensity_km_per_mol": 1947, "total_intensity_km_per_mol": 8316, "highest_polar_longitudinal_frequency_cm-1": 630, "lines": [{"frequency_cm-1": 86, "symmetry": "Bg", "relative_intensity": null, "raman_active": true, "kinetic_energy": "La 94%"}, {"frequency_cm-1": 87, "symmetry": "Ag", "relative_intensity": null, "raman_active": true, "kinetic_energy": "La 87%"}, {"frequency_cm-1": 95, "symmetry": "Au (∥ b)", "relative_intensity": 0, "raman_active": false, "kinetic_energy": "La 61%, Hf 30%"}, {"frequency_cm-1": 100, "symmetry": "Bu (⊥ b)", "relative_intensity": 1, "raman_active": false, "kinetic_energy": "Hf 60%, La 34%"}, {"frequency_cm-1": 106, "symmetry": "Bu (⊥ b)", "relative_intensity": 4, "raman_active": false, "kinetic_energy": "La 73%, Hf 20%"}, {"frequency_cm-1": 119, "symmetry": "Au (∥ b)", "relative_intensity": 6, "raman_active": false, "kinetic_energy": "La 54%, Hf 39%"}, {"frequency_cm-1": 129, "symmetry": "Ag", "relative_intensity": null, "raman_active": true, "kinetic_energy": "La 97%"}, {"frequency_cm-1": 136, "symmetry": "Au (∥ b)", "relative_intensity": 19, "raman_active": false, "kinetic_energy": "La 43%, O 29%, Hf 28%"}, {"frequency_cm-1": 139, "symmetry": "Bu (⊥ b)", "relative_intensity": 0, "raman_active": false, "kinetic_energy": "Hf 62%, La 21%, O 17%"}, {"frequency_cm-1": 142, "symmetry": "Ag", "relative_intensity": null, "raman_active": true, "kinetic_energy": "La 85%"}, {"frequency_cm-1": 164, "symmetry": "Bu (⊥ b)", "relative_intensity": 18, "raman_active": false, "kinetic_energy": "La 40%, O 33%, Hf 27%"}, {"frequency_cm-1": 164, "symmetry": "Bg", "relative_intensity": null, "raman_active": true, "kinetic_energy": "La 76%, O 24%"}, {"frequency_cm-1": 166, "symmetry": "Au (∥ b)", "relative_intensity": 0, "raman_active": false, "kinetic_energy": "Hf 46%, O 31%, La 23%"}, {"frequency_cm-1": 180, "symmetry": "Au (∥ b)", "relative_intensity": 5, "raman_active": false, "kinetic_energy": "Hf 45%, O 38%, La 17%"}, {"frequency_cm-1": 183, "symmetry": "Bg", "relative_intensity": null, "raman_active": true, "kinetic_energy": "La 67%, O 33%"}, {"frequency_cm-1": 215, "symmetry": "Ag", "relative_intensity": null, "raman_active": true, "kinetic_energy": "O 93%"}, {"frequency_cm-1": 217, "symmetry": "Bu (⊥ b)", "relative_intensity": 26, "raman_active": false, "kinetic_energy": "O 57%, Hf 31%"}, {"frequency_cm-1": 219, "symmetry": "Bg", "relative_intensity": null, "raman_active": true, "kinetic_energy": "O 56%, La 44%"}, {"frequency_cm-1": 236, "symmetry": "Au (∥ b)", "relative_intensity": 2, "raman_active": false, "kinetic_energy": "O 60%, La 23%, Hf 17%"}, {"frequency_cm-1": 245, "symmetry": "Ag", "relative_intensity": null, "raman_active": true, "kinetic_energy": "O 80%, La 20%"}, {"frequency_cm-1": 251, "symmetry": "Bu (⊥ b)", "relative_intensity": 100, "raman_active": false, "kinetic_energy": "O 85%"}, {"frequency_cm-1": 257, "symmetry": "Bu (⊥ b)", "relative_intensity": 15, "raman_active": false, "kinetic_energy": "O 84%"}, {"frequency_cm-1": 260, "symmetry": "Au (∥ b)", "relative_intensity": 36, "raman_active": false, "kinetic_energy": "O 48%, Hf 44%"}, {"frequency_cm-1": 267, "symmetry": "Bg", "relative_intensity": null, "raman_active": true, "kinetic_energy": "O 89%"}, {"frequency_cm-1": 285, "symmetry": "Au (∥ b)", "relative_intensity": 4, "raman_active": false, "kinetic_energy": "O 84%"}, {"frequency_cm-1": 289, "symmetry": "Ag", "relative_intensity": null, "raman_active": true, "kinetic_energy": "O 99%"}, {"frequency_cm-1": 301, "symmetry": "Bu (⊥ b)", "relative_intensity": 41, "raman_active": false, "kinetic_energy": "O 94%"}, {"frequency_cm-1": 321, "symmetry": "Bg", "relative_intensity": null, "raman_active": true, "kinetic_energy": "O 98%"}, {"frequency_cm-1": 343, "symmetry": "Au (∥ b)", "relative_intensity": 30, "raman_active": false, "kinetic_energy": "O 93%"}, {"frequency_cm-1": 356, "symmetry": "Au (∥ b)", "relative_intensity": 35, "raman_active": false, "kinetic_energy": "O 90%", "motion": "stretches Hf–O"}, {"frequency_cm-1": 368, "symmetry": "Ag", "relative_intensity": null, "raman_active": true, "kinetic_energy": "O 100%"}, {"frequency_cm-1": 377, "symmetry": "Bu (⊥ b)", "relative_intensity": 43, "raman_active": false, "kinetic_energy": "O 93%", "motion": "stretches Hf–O"}, {"frequency_cm-1": 378, "symmetry": "Bg", "relative_intensity": null, "raman_active": true, "kinetic_energy": "O 97%"}, {"frequency_cm-1": 407, "symmetry": "Bu (⊥ b)", "relative_intensity": 17, "raman_active": false, "kinetic_energy": "O 96%", "motion": "stretches Hf–O"}, {"frequency_cm-1": 417, "symmetry": "Ag", "relative_intensity": null, "raman_active": true, "kinetic_energy": "O 99%"}, {"frequency_cm-1": 439, "symmetry": "Bg", "relative_intensity": null, "raman_active": true, "kinetic_energy": "O 99%", "motion": "stretches Hf–O"}, {"frequency_cm-1": 485, "symmetry": "Ag", "relative_intensity": null, "raman_active": true, "kinetic_energy": "O 100%", "motion": "stretches Hf–O"}, {"frequency_cm-1": 491, "symmetry": "Au (∥ b)", "relative_intensity": 0, "raman_active": false, "kinetic_energy": "O 99%", "motion": "stretches Hf–O"}, {"frequency_cm-1": 525, "symmetry": "Bg", "relative_intensity": null, "raman_active": true, "kinetic_energy": "O 100%", "motion": "stretches Hf–O"}, {"frequency_cm-1": 526, "symmetry": "Bu (⊥ b)", "relative_intensity": 8, "raman_active": false, "kinetic_energy": "O 100%", "motion": "stretches Hf–O"}, {"frequency_cm-1": 528, "symmetry": "Au (∥ b)", "relative_intensity": 12, "raman_active": false, "kinetic_energy": "O 96%"}, {"frequency_cm-1": 560, "symmetry": "Bu (⊥ b)", "relative_intensity": 7, "raman_active": false, "kinetic_energy": "O 99%", "motion": "stretches Hf–O"}, {"frequency_cm-1": 563, "symmetry": "Bg", "relative_intensity": null, "raman_active": true, "kinetic_energy": "O 99%", "motion": "stretches Hf–O"}, {"frequency_cm-1": 658, "symmetry": "Ag", "relative_intensity": null, "raman_active": true, "kinetic_energy": "O 100%", "motion": "stretches Hf–O"}, {"frequency_cm-1": 728, "symmetry": "Bg", "relative_intensity": null, "raman_active": true, "kinetic_energy": "O 99%", "motion": "stretches Hf–O"}]}, "ground_state": {"method": "r²SCAN", "program": "dft", "energy_above_hull_meV_per_atom": 49, "magnetic_order": "none"}, "notes_on_the_results": {"notes": ["The Born charges, as means over directions and each element's atoms, are 4.11 for La, 5.32 for Hf and −2.71 for O. A line's dipole needn't follow from the mean Born charges, since their principal values run from −3.90 to −1.95 for O.", "The remaining notes are on the crystal's structure and ground state.", "Another structure of this formula, one from the Materials Project in space group Pnma, lies 22 meV per atom below the crystal."]}, "run_times": {"this_property": ["r²SCAN DFPT Γ-point phonons, permittivity and Born charges with their ground state (16 atoms, 45 k-points, further k-points of its own for the field's response): 36 s on 16 vCPUs (AMD EPYC)."]}}